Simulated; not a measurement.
{"title": "The binding of Al–Ti pairs in Ru", "host": {"structure": "hexagonal close-packed", "space_group": "P6_3/mmc (194)", "sites_in_the_supercell": 96, "its_shortest_side_Å": 10.8}, "method": "Plane-wave PAW DFT in VASP 6.6.1, at 0 K and with no zero-point energy, in one periodic supercell of the ideal crystal. The learned potential PET-MAD proposed starts, and r²SCAN relaxed them. PBEsol and RPBE are single points on those structures, scaled to each one's own volume, and might themselves prefer others. All three share r²SCAN's corrections for a denser k-mesh and for elastic images. Relaxations were at a fixed lattice, at 420 eV on a 3×3×2 shifted mesh. The pairs' began shaken, and any symmetry that they nearly ended with was then made exact. The guests' values are from final single points at 500 eV, on a 4×4×4 shifted mesh, with Gaussian smearing of 0.2 eV extrapolated to none. The denser mesh is 6×6×6 shifted, with r²SCAN's density held, so VASP warns of its stress and forces, which aren't used. The ratios of the host's axes are r²SCAN's in our DFT code, another code. The potential relaxed 20 placings of the pair, and r²SCAN 5 of those: the nearest few, and the potential's lowest. So a lower form, or a bound one further apart, can have been missed. Alone, Ti was first relaxed without spin, and then given a starting moment in the final point. No lone moment over 0.15 μB lasted, and the pairs ran without spin. A run with spin began with a few cycles of PBEsol+U, which aren't meant to converge, so that its moments started full. No value has a U.", "definitions": "A binding energy is the total energy of the two lone guests' cells, less that of the pair's cell and the perfect one, so it's positive where they attract. It's corrected for each cell's elastic energy with its periodic images, by point dipoles in an anisotropic continuum, from r²SCAN's stresses and stiffness in all three methods. Each guest is on the site that r²SCAN found lowest for it alone, of those listed as tried, and may shift in a pair. Only the lowest place of each sort is given, and another, such as a second kind of void, can lie within 0.03 eV. The host lacks only the atoms that the guests replace. No further vacancy, antisite or third guest takes part, and nothing precipitates, though any of those may lie far lower. Spins are collinear, with no spin–orbit coupling. A relaxation volume is that by which the free crystal would swell, and a moment is that in the atom's own sphere. A guest's neighbours are the host's atoms up to 0.35 Å beyond its nearest. A lone guest's offset of under 0.1 Å from its site may only be left from a shaken start.", "lab_check": "Pairs of two substitutional guests narrowly missed one of our marks against measurements. For five first-neighbour pairs of In in Cu and Ag, measured by perturbed angular correlation (tabulated by Baumvol et al., Phys. Rev. B 22, 5115), r²SCAN's mean error is 0.032 eV, or 29% of their mean binding, where the mark was 30%. But its mean error in their differences is 78% of the mean difference, where the mark was 70%. The sign is right in those five, and in five of six others of In in Ag (measured by Sternik and Królas). The sixth, In–Mn, attracts in the lab, while r²SCAN finds next to no binding. No other host, and no non-metal guest, was checked.", "known_errors": "The cell's size is probably the largest error. Going from 108 to 256 atoms moved r²SCAN's binding energy of the closest pair by 0.004 eV (2%) for Al–Al in Cu and 0.005 (10%) for Cu–Cu in Al, but by 0.08 (48%) for Ti–O in Al, whose greatest fell by 0.06 (60%). So one of under about 0.1 eV may be the cell's, even where the methods agree. Relaxing at the coarser settings can leave 0.02 eV, which is 20% of a weak binding of 0.1 eV. In five cases, denser meshes moved r²SCAN's by up to 0.024 eV (at most 14% of a case's largest), and the other two methods', with the shared correction, by up to 0.04 (at most 42%). In two, a higher cutoff with harder datasets moved them by up to 0.008 eV (5%). Those tests moved a lone guest's relaxation volume by up to 1.3 Å³ (20%). A harder search with the same potential, from another seed, found no lower pair in 6 of 6 cases. All these tests were in Al or Cu, but for one of the self-consistent mesh in Mo. Halving the smearing moves a binding energy by 0.005 eV on average (5% of a weak one), and by up to 0.025. No second code has repeated these values.", "host's_volume_per_atom_Å³": {"r²SCAN": 13.56, "PBEsol": 13.33, "RPBE": 13.97}, "lone_guests_in_r²SCAN": {"Al": {"site": "in place of Ru", "neighbours_Å": "6 Ru at 2.67, 6 Ru at 2.73", "off_its_site_Å": 0.0, "Bader_charge": 2.0, "relaxation_volume_Å³": 0.6, "principal_elastic_dipoles_eV": [0.2, 0.2, 3.9]}, "Ti": {"site": "in place of Ru", "neighbours_Å": "6 Ru at 2.66, 6 Ru at 2.73", "off_its_site_Å": 0.0, "Bader_charge": 1.43, "moment_μB": 0.0, "relaxation_volume_Å³": 1.8, "principal_elastic_dipoles_eV": [3.2, 3.2, 5.5]}}, "pairs": [{"distance_Å": 2.77, "binding_energy_eV": {"r²SCAN": -0.025, "PBEsol": -0.019, "RPBE": -0.033}, "of_which_the_corrections_eV": {"for_images": 0.003, "to_the_densest_mesh": -0.025}, "r²SCAN": {"their_sites'_distance_Å": 2.65, "shared_neighbours": 4, "change_in_relaxation_volume_Å³": 0.1, "host's_largest_move_Å": 0.03, "Al": {"neighbours_Å": "2 Ru at 2.63, 1 Ru at 2.66, 4 Ru at 2.69, 2 Ru at 2.73, 2 Ru at 2.76", "off_its_site_Å": 0.06, "Bader_charge": 1.91}, "Ti": {"neighbours_Å": "2 Ru at 2.62, 1 Ru at 2.66, 2 Ru at 2.69, 2 Ru at 2.70, 2 Ru at 2.74, 2 Ru at 2.75", "off_its_site_Å": 0.06, "Bader_charge": 1.41}}}, {"distance_Å": 2.79, "binding_energy_eV": {"r²SCAN": -0.136, "PBEsol": -0.126, "RPBE": -0.132}, "of_which_the_corrections_eV": {"for_images": 0.001, "to_the_densest_mesh": -0.024}, "r²SCAN": {"their_sites'_distance_Å": 2.71, "shared_neighbours": 4, "change_in_relaxation_volume_Å³": 0.2, "host's_largest_move_Å": 0.04, "Al": {"neighbours_Å": "2 Ru at 2.64, 3 Ru at 2.67, 1 Ru at 2.69, 2 Ru at 2.70, 1 Ru at 2.71, 1 Ru at 2.74, 1 Ru at 2.79", "off_its_site_Å": 0.06, "Bader_charge": 1.92}, "Ti": {"neighbours_Å": "2 Ru at 2.64, 2 Ru at 2.67, 2 Ru at 2.69, 1 Ru at 2.70, 2 Ru at 2.72, 1 Ru at 2.73, 1 Ru at 2.77", "off_its_site_Å": 0.03, "Bader_charge": 1.41}}}, {"distance_Å": 3.77, "binding_energy_eV": {"r²SCAN": -0.034, "PBEsol": -0.036, "RPBE": -0.034}, "of_which_the_corrections_eV": {"for_images": 0.001, "to_the_densest_mesh": -0.013}, "r²SCAN": {"their_sites'_distance_Å": 3.79, "shared_neighbours": 4, "change_in_relaxation_volume_Å³": 0.0, "host's_largest_move_Å": 0.05, "Al": {"neighbours_Å": "3 Ru at 2.66, 3 Ru at 2.67, 2 Ru at 2.72, 2 Ru at 2.73, 2 Ru at 2.74", "off_its_site_Å": 0.02, "Bader_charge": 2.0}, "Ti": {"neighbours_Å": "6 Ru at 2.66, 4 Ru at 2.73, 2 Ru at 2.74", "off_its_site_Å": 0.0, "Bader_charge": 1.43}}}, {"distance_Å": 4.23, "binding_energy_eV": {"r²SCAN": -0.336, "PBEsol": -0.33, "RPBE": -0.309}, "of_which_the_corrections_eV": {"for_images": 0.003, "to_the_densest_mesh": -0.014}, "r²SCAN": {"their_sites'_distance_Å": 4.27, "shared_neighbours": 3, "change_in_relaxation_volume_Å³": 0.2, "host's_largest_move_Å": 0.03, "Al": {"neighbours_Å": "3 Ru at 2.66, 3 Ru at 2.68, 6 Ru at 2.73", "off_its_site_Å": 0.01, "Bader_charge": 1.99}, "Ti": {"neighbours_Å": "3 Ru at 2.63, 3 Ru at 2.68, 6 Ru at 2.73", "off_its_site_Å": 0.02, "Bader_charge": 1.42}}}, {"distance_Å": 5.05, "binding_energy_eV": {"r²SCAN": 0.043, "PBEsol": 0.047, "RPBE": 0.039}, "of_which_the_corrections_eV": {"for_images": 0.002, "to_the_densest_mesh": -0.009}, "r²SCAN": {"their_sites'_distance_Å": 5.06, "shared_neighbours": 1, "change_in_relaxation_volume_Å³": -0.1, "host's_largest_move_Å": 0.03, "Al": {"neighbours_Å": "1 Ru at 2.65, 3 Ru at 2.66, 2 Ru at 2.67, 2 Ru at 2.72, 4 Ru at 2.73", "off_its_site_Å": 0.0, "Bader_charge": 2.0}, "Ti": {"neighbours_Å": "1 Ru at 2.62, 1 Ru at 2.65, 2 Ru at 2.66, 1 Ru at 2.67, 1 Ru at 2.69, 1 Ru at 2.71, 1 Ru at 2.72, 2 Ru at 2.73, 2 Ru at 2.74", "off_its_site_Å": 0.02, "Bader_charge": 1.43}}}], "greatest_binding_energy_of_these_eV": {"r²SCAN": 0.043, "PBEsol": 0.047, "RPBE": 0.039}, "the_methods'_agreement": {"the_closest_form": "repels in r²SCAN and RPBE; is within 0.02 eV of no binding in PBEsol", "each_method's_lowest_form": "attracts in r²SCAN, PBEsol and RPBE", "methods_that_prefer_another_form_than_r²SCAN's_by_over_0.02_eV": "none"}, "pairing_constant": {"about": "The number of pairs over the product of the lone guests' numbers, all three counted per host atom, in a dilute solution at equilibrium. It's summed over the listed forms that bind, each by its number of orientations, and has no vibrational or magnetic entropy, so it's good only to an order of magnitude at best. It's less sure where a lone guest rattles on its site, as F does in Cu, whose 24 orientations could as well count as one. The guests may not move fast enough to reach it.", "log10_at_100_°C": {"r²SCAN": 1.7, "PBEsol": 1.7, "RPBE": 1.6}, "log10_at_400_°C": {"r²SCAN": 1.4, "PBEsol": 1.4, "RPBE": 1.4}}, "atoms_near_r²SCAN's_lowest_pair_Å": "Al 0.00 0.00 0.00; Ti -1.37 -2.34 4.26; Ru -1.35 -0.78 2.15; Ru -2.72 -3.14 2.12; Ru 0.00 1.56 -2.15; Ru -2.71 -3.14 6.42; Ru -1.35 -0.79 -2.16; Ru 1.35 -0.79 2.16; Ru -1.35 -0.78 6.42; Ru 0.01 -3.14 2.12; Ru 1.35 -0.79 -2.16; Ru 0.00 1.57 2.16; Ru 0.01 -3.13 6.43; Ru -4.08 -2.34 4.26; Ru -2.73 0.01 4.27; Ru -1.37 2.35 0.00; Ru 1.37 2.35 0.00; Ru 1.36 -2.37 0.00; Ru 2.73 0.00 0.00; Ru -2.71 -4.72 4.27; Ru -1.35 -2.37 0.01; Ru -2.73 0.00 -0.01; Ru 0.02 0.01 4.26; Ru 1.37 -2.34 4.27; Ru 0.01 -4.71 4.27", "doubts": ["Some of these results are doubtful; see the notes after them."], "notes_on_the_results": {"doubts": ["At 2.77 Å, the correction to the densest mesh is over half the size of r²SCAN's binding energy, and a denser one could change it again. The methods share that correction, so their agreement doesn't test it."]}, "run_times": ["a reference's energy against its size, by r²SCAN in VASP (2 atoms): 155 s on 32 vCPUs (AMD EPYC).", "a reference's energy against its size, by PBEsol in VASP (2 atoms): 89 s on 32 vCPUs (AMD EPYC).", "a reference's energy against its size, by RPBE in VASP (2 atoms): 108 s on 32 vCPUs (AMD EPYC).", "a relaxation by r²SCAN at the quick settings, in VASP, 8 runs (96 atoms): 1,445 to 5,013 s each on 32 vCPUs (AMD EPYC, Intel Xeon).", "the strained host, for its stiffness, by r²SCAN in VASP, 6 runs (2 atoms): 556 to 1,048 s each on 32 vCPUs (AMD EPYC).", "tests of the perfect cell for a distortion and a moment, by r²SCAN in VASP (96 atoms): 9,716 s on 32 vCPUs (AMD EPYC).", "a single point by r²SCAN at the final settings, and on a denser mesh with its density held, in VASP, 8 runs (96 atoms): 3,997 to 25,061 s each on 32 vCPUs (AMD EPYC, Intel Xeon).", "a search with the learned potential PET-MAD, 3 runs: 35 to 68 s each on 8 vCPUs (AMD EPYC).", "a single point by PBEsol at the final settings, in VASP, 8 runs (96 atoms): 813 to 9,288 s each on 32 vCPUs (AMD EPYC, Intel Xeon).", "a single point by RPBE at the final settings, in VASP, 8 runs (96 atoms): 623 to 4,915 s each on 32 vCPUs (AMD EPYC, Intel Xeon)."]}